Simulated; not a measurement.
{"formula": "La2PS", "space_group": "Pmmn", "property": "plasma frequency and Fermi velocity", "method": {"name": "r²SCAN+rVV10", "program": "The DFT code and BoltzTraP2 26.3.1", "known_error": "In our tests on 28 metals, its plasma frequencies missed the measured ones by 13% in the median and were mostly too high, most of all in the magnets Fe and FeSn, at 1.7 and 2.6 times the measured."}, "notes": ["BoltzTraP2 interpolated the bands from 2944 irreducible k-points. The sums over the Fermi surface are at 300 K, without spin–orbit coupling. The plasma frequency is Drude's, unscreened. All electrons are taken to have one mean free path λ, which isn't calculated. Correlations that make electrons heavier are left out."], "structure": {"origin_choice": 2, "cell": {"a": 4.217, "b": 5.955, "c": 8.429}, "sites": [["La", "2a", 0.25, 0.25, 0.1203], ["La", "2a", 0.25, 0.25, 0.6297], ["P", "2b", 0.25, 0.75, 0.1289], ["S", "2b", 0.25, 0.75, 0.623]], "relaxed_in": "r²SCAN+rVV10", "starting_structure": "a calculated one from the Alexandria database"}, "values": {"plasma_frequency_eV": 4.13, "rms_fermi_velocity_1e5_m_per_s": 6.87, "resistivity_times_mean_free_path_1e-16_ohm_m2": 20.5, "lowest_plasma_frequency_eV": 3.83, "highest_plasma_frequency_eV": 4.5, "resistivity_times_mean_free_path_along_best_axis_1e-16_ohm_m2": 17.8, "resistivity_times_mean_free_path_along_worst_axis_1e-16_ohm_m2": 23.1}, "ground_state": {"method": "r²SCAN+rVV10", "program": "dft", "energy_above_hull_meV_per_atom": 0, "magnetic_order": "none"}, "notes_on_the_results": {"notes": ["The plasma frequency is 4.50 eV along b, 4.03 along a and 3.83 along c, with a root mean square of 4.13. On their own k-mesh, these sums have 0.37 states per eV and atom at the Fermi level.", "The resistivity times λ is 17.8 × 10⁻¹⁶ Ω m² along b, 21.2 along a and 23.1 along c, with a harmonic mean of 20.5."]}, "run_times": {"this_property": ["r²SCAN+rVV10 single point with band energies, 10 runs (8 atoms, 210 k-points): from 8 s (bands at 80 k-points) to 29 s (bands at 1,472 k-points) on 16 vCPUs (AMD EPYC), summing to 2.8 min.", "BoltzTraP2, band interpolation and Boltzmann transport, 5 runs (8 atoms, 4 bands): from 4 s (80 irreducible k-points) to 56 s (2,944 irreducible k-points) on 4 vCPUs (AMD EPYC), summing to 81 s.", "Together these used 50 vCPU-minutes."]}}